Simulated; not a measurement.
{"formula": "SrCa3Hf4O12", "space_group": "Pm", "property": "point defect", "of": {"defect": "N on O's site", "site": ["O", "2c", 0.6947, 0.3063, 0.6648]}, "method": {"name": "r²SCAN supercell at one k-point, searched from several starting structures in PBEsol, relaxed in VASP, given its energies by single points in our DFT code, corrected for its size, and set against HSE06's band edges", "program": "VASP 6.6.1 for the supercells' structures, with our DFT code for their energies, our DFT code for the band edges and the permittivity, and pydefect 0.10.1 for the correction", "known_error": "Twenty-four acceptors' levels were 0.26 eV from measured ones on average, and mostly too deep; formation energies were 0.5 eV off for Schottky and Frenkel pairs, nearly all in halides, and a like calculation of neutral oxygen vacancies was 0.8 eV off. All those tests but the oxygen vacancies' had VASP's energies for the supercells, and not our DFT code's. The cells weren't relaxed again in our DFT code, which would usually change the energies only slightly. A capture's relaxation and emission peak are more sensitive to that."}, "notes": ["The remaining notes are on the crystal's structure and ground state.", "The gap in r²SCAN is typically 20 to 30% too narrow, by our tests."], "caution": "Some of these results are doubtful; see the notes after them.", "values": {"host_band_gap_eV": 6.07, "stable_charges": [3, 2, 1, 0, -1], "further_charges_may_be_stable": true, "transition_levels": [{"charges": "+3/+2", "above_valence_band_eV": 1.52, "below_conduction_band_eV": 4.55}, {"charges": "+2/+1", "above_valence_band_eV": 1.54, "below_conduction_band_eV": 4.53}, {"charges": "+1/0", "above_valence_band_eV": 1.69, "below_conduction_band_eV": 4.38}, {"charges": "0/-1", "above_valence_band_eV": 2.15, "below_conduction_band_eV": 3.92}], "formation_energy_with_fermi_level_at_valence_band_top_eV": {"+3": null, "+2": null, "+1": 0.61, "0": 2.3, "-1": 4.46}, "formation_energy_with_fermi_level_in_mid_gap_eV": 1.42, "growth_for_these_energies": {"favours_the_defect": "most", "chemical_potentials_from_elements_at_0_K_eV": {"N": -1.03, "O": -4.35}, "in_equilibrium_with": ["the phases into which the crystal would decompose, in its place", "N₂ gas at 1000 K and 1 bar", "solid CaHfO₃ from the Materials Project", "solid CaHfN₂ from the Materials Project"]}, "unpaired_electrons": {"+3": null, "+2": null, "+1": 2, "0": 1, "-1": 0}, "capture_of_a_carrier": {"charge_before": 0, "captures": "electron", "zero_phonon_line_eV": 3.91, "relaxation_energy_eV": null, "mean_phonon_energy_meV": null, "huang_rhys_factor": null, "classical_barrier_to_nonradiative_capture_eV": null, "emission_peak_if_radiative_eV": null, "emission_width_at_300_K_eV": null}}, "structure": {"cell": {"a": 5.61, "b": 8.022, "c": 5.752, "beta": 89.91}, "sites": [["Sr", "1a", -0.0015, 0, -0.0039], ["Ca", "1a", 0.4754, 0, 0.5063], ["Ca", "1b", 0.4986, 0.5, 0.415], ["Ca", "1b", 0.9782, 0.5, 0.9064], ["Hf", "2c", 0.4884, 0.2531, 0.9591], ["Hf", "2c", 0.9896, 0.2522, 0.4565], ["O", "1a", 0.5664, 0, 0.9201], ["O", "1a", 0.8894, 0, 0.4405], ["O", "1b", 0.0891, 0.5, 0.4894], ["O", "1b", 0.3858, 0.5, 1.0015], ["O", "2c", 0.1965, 0.2093, 0.7491], ["O", "2c", 0.2914, 0.1982, 0.2582], ["O", "2c", 0.6947, 0.3063, 0.6648], ["O", "2c", 0.7904, 0.3024, 0.1591]], "relaxed_in": "r²SCAN", "starting_structure": "a calculated one from the Materials Project"}, "ground_state": {"method": "r²SCAN", "program": "our DFT code", "energy_above_hull_meV_per_atom": 8, "magnetic_order": "none"}, "notes_on_the_results": {"notes": ["Charges from +3 to −1 were calculated, in a supercell of 80 atoms whose images lie 11.2 Å apart. There, at one mean-value k-point, away from Γ, VASP relaxed 21 defect structures with PBEsol, and then, with r²SCAN, the best at each charge that the defect held. A relaxation stops, often at its first step in the second functional, once it is predicted to gain under 4 meV more in the first or 8 meV in the second, and that gain is counted. One that runs out of steps may have up to 50 meV left. The size correction (after Kumagai and Oba) uses a static permittivity of 24 to 37 by axis. Of three sites it is on the one that is lowest at a charge of −1, by 0.04 and 0.14 eV in PBEsol. Its other charges were started only there, and on another site its levels may differ. Of the eight sites that O has, only three were calculated.", "Aligned by the mean electrostatic potential, HSE06's valence-band top lies 0.73 eV below r²SCAN's, and its conduction-band bottom 0.32 eV above r²SCAN's, whose gap is 5.02 eV with the supercell's settings. These values leave out spin–orbit coupling, which narrows the ground state's gap by 0.08 eV. Unless it is said below, a deep level stays put while those edges move, so its depth changes by that edge's shift.", "The formation energies and levels are from single points in our DFT code with r²SCAN, at the same k-point, on the structures that VASP relaxed: the perfect cell's and the defect's at charges of +3, +2, +1, 0 and −1. The elements' energies are our DFT code's too, as the chemical potentials are. The structures, the spins, the orbitals that decide which states count and the relaxation that follows a capture are VASP's. So are r²SCAN's own gap and band edges above.", "At a charge of −1, it has 2 Hf at 2.03 Å and 1 Ca at 2.40 Å, where O had 2 Hf at 2.09 Å and 1 Ca at 2.39 Å. At a charge of 0, with one unpaired electron and 74% of the atoms' spin on one N, it has 2 Hf at 2.15 Å and 2 Ca at 2.48 to 2.61 Å, where O had 2 Hf at 2.09 Å and 2 Ca at 2.39 to 2.62 Å. At a charge of +1, with two unpaired electrons and 71% of the atoms' spin on one N, it has 2 Hf at 2.25 Å and 1 Ca at 2.64 Å, where O had 2 Hf at 2.09 Å and 1 Ca at 2.39 Å. At a charge of +2, with one unpaired electron and 61% of the atoms' spin on one N, it has 1 O at 1.40 Å, 1 Hf at 2.21 Å and 1 Ca at 2.52 Å, where O had 2 Hf at 2.09 Å and 1 Ca at 2.39 Å (of which 1 Hf is now 2.34 Å away), and lies 0.4 Å off the site, and one O atom has moved 1.2 Å towards the defect's site. At a charge of +3, with two unpaired electrons and 84% of the atoms' spin on one N and one O, it has 1 O at 1.29 Å and 1 Ca at 2.54 Å, where O had 2 Hf at 2.09 Å and 1 Ca at 2.39 Å (of which 2 Hf are now 2.38 Å away), and lies 0.3 Å off the site, and one O atom has moved 1.5 Å towards the defect's site.", "These energies put the crystal 8 meV per atom above its competing phases of other formulas, which is within the functional's error, so it is taken as level with them, which narrows the chemical potentials' range or fixes them.", "At a charge of 0 the defect can capture an electron from the conduction-band bottom, which frees 3.91 eV. The energy that the atoms then give to phonons is too sensitive to the small forces that were left on the initial structure, so it isn't given, and nor is what follows from it. Any error in HSE06's gap passes into these energies.", "N₂ and O₂ are taken as no richer than at 1000 K and 1 bar, and all else is at 0 K. With the Fermi level near enough to the valence-band top, or less than 1.61 eV below the conduction-band bottom, its energy is below zero, so it would form until it had pushed the Fermi level back.", "The charges +2 and +1 came out stable by no more than this method's error, so they may not all be stable. No charge more positive than +3 was calculated, though it may reach one, so a level may be missing, and the formation energy too high. Each charge's spin was chosen at a k-point that splits degenerate levels, and in PBEsol unless another came close there, so a higher one may be the true one. Only the nearest neighbours are listed, so longer bonds may be left out. HSE06 often makes so wide a gap too narrow, by a few tenths of an eV or, in the widest, by over 2 eV, so levels may lie further from one edge or both than is given, and one just inside the true gap may be missed. The edges' error also passes into the formation energies of charged states, and of those with a shallow or localised carrier.", "With two or more holes, this defect may have a lower structure than the search found, since the atoms around it can then bond or move in more ways than were tried. So the values that this is likeliest to change aren't given, and the others are for the structures that were found."]}, "run_times": {"this_property": ["Our DFT code, r²SCAN single point (20 atoms, 36 k-points): 23 s on 4 vCPUs (Intel Xeon).", "Our DFT code, HSE06 single point with band energies (20 atoms, 24 k-points, bands at 1 k-point): 90 s on 16 vCPUs (Intel Xeon).", "Our DFT code, r²SCAN single point with band energies (20 atoms, 84 k-points, bands at 4 k-points): 39 s on 4 vCPUs (Intel Xeon).", "Our DFT code, r²SCAN DFPT Γ-point phonons, permittivity and Born charges with their ground state (20 atoms, 36 k-points, further k-points of its own for the field's response): 93 s on 16 vCPUs (AMD EPYC).", "pydefect, finite-size charge corrections, 25 runs: 2 to 3 s each on 4 vCPUs, summing to 51 s.", "Our DFT code, r²SCAN single point, 6 runs (80 atoms, 1 k-point): from 31 s (charged cell) to 89 s (spin-polarised) on 4 vCPUs (Intel Xeon), summing to 6.5 min.", "Its runs, timed or not, include those on the perfect crystal, and any on an element, but not those behind its hull of competing phases."]}}